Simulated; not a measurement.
{"formula": "C16H20FeN14S2", "space_group": "P-1", "property": "Seebeck coefficient against doping and temperature", "of": {"carriers": "electrons"}, "method": {"name": "Boltzmann equation at a constant relaxation time, on HSE06's bands with spin–orbit coupling, as our own script fitted them to its levels and r²SCAN's", "program": "The DFT code and BoltzTraP2 26.3.1", "known_error": "In our only tests with gaps over 1 eV in r²SCAN, on three oxides and TiCoSb, whose gaps reach 2.2 eV, it fell short of all 14 measured coefficients, typically by a third. Our checks add no k-points between the lines that a note describes, so a value can occasionally be off by several times what they show, above all where many bands cross near an edge, as in a supercell."}, "notes": ["Each mass is that of one parabolic band with as many electrons and the same conductivity or Seebeck coefficient.", "The values without an axis are for grains of all orientations side by side. In so low a symmetry the axes are the conductivity's principal ones, which are found anew at each doping and temperature.", "While one sign of carrier conducts, the coefficient depends on how the relaxation time changes with energy, and not on its length. The second set of values has scattering in proportion to the density of states, which in doped crystals missed measurements by more, nearly always falling short, and sometimes had the wrong sign.", "The highest power factor is sought among the dopings of 10¹⁷ to 10²¹ per cm³ that give the coefficient the carriers' own sign, and leave the Fermi level within 0.5 eV of the gap.", "Doping only moves the Fermi level in the static crystal's bands, which is crude at 10²¹ per cm³. Phonon drag and polarons are left out, and whether the crystal can be so doped or so heated isn't calculated.", "The remaining notes are on the crystal's structure and ground state.", "The gap in r²SCAN+rVV10 is typically 20 to 30% too narrow, by our tests."], "caution": "Some of these results are doubtful; see the notes after them.", "structure": {"cell": {"a": 7.714, "b": 8.412, "c": 9.504, "alpha": 76.1, "beta": 70.48, "gamma": 63.5}, "sites": [["Fe", "1a", 0, 0, 0], ["C", "2i", 0.1286, 0.31, 0.8893], ["C", "2i", 0.1574, 0.0232, 0.248], ["C", "2i", 0.1744, 0.1722, 0.7118], ["C", "2i", 0.2258, 0.5021, 0.4166], ["C", "2i", 0.3252, 0.6871, 0.8453], ["C", "2i", 0.3519, 0.3393, 0.5037], ["C", "2i", 0.354, 0.5569, 0.2701], ["C", "2i", 0.4479, 0.7889, 0.9538], ["N", "2i", 0.0831, 0.0327, 0.1547], ["N", "2i", 0.0997, 0.1746, 0.86], ["N", "2i", 0.2144, 0.391, 0.7681], ["N", "2i", 0.2426, 0.3013, 0.6563], ["N", "2i", 0.2717, 0.8144, 0.9305], ["N", "2i", 0.3962, 0.3464, 0.1103], ["N", "2i", 0.4774, 0.4095, 0.1786], ["H", "2i", 0.0915, 0.3448, 1.0008], ["H", "2i", 0.1173, 0.4712, 0.391], ["H", "2i", 0.1443, 0.6164, 0.4826], ["H", "2i", 0.1775, 0.0834, 0.6449], ["H", "2i", 0.2289, 0.6605, 0.8025], ["H", "2i", 0.2584, 0.6653, 0.2055], ["H", "2i", 0.4078, 0.2204, 0.4473], ["H", "2i", 0.4568, 0.6017, 0.288], ["H", "2i", 0.4817, 0.3539, 0.5122], ["H", "2i", 0.4587, 0.8694, 0.0206], ["S", "2i", 0.2678, 1.0018, 0.3738]], "relaxed_in": "r²SCAN+rVV10", "starting_structure": "a measured one from the Crystallography Open Database"}, "values": {"net_doping_per_cm3": [1e+18, 1e+19, 1e+20, 1e+21], "seebeck_coefficient_microvolt_per_K": {"300 K": [-722, -523, -324, -112], "600 K": [-751, -552, -353, -148], "900 K": [-781, -583, -384, -185]}, "seebeck_coefficient_with_scattering_by_density_of_states_microvolt_per_K": {"300 K": [-726, -528, -329, -127], "600 K": [-764, -566, -367, -165], "900 K": [-802, -603, -405, -208]}, "seebeck_coefficient_by_axis_microvolt_per_K": {"best conducting": {"300 K": [-725, -526, -327, -116], "600 K": [-750, -551, -352, -147], "900 K": [-774, -576, -377, -178]}, "second": {"300 K": [-719, -520, -321, -109], "600 K": [-756, -557, -358, -155], "900 K": [-796, -598, -399, -202]}, "third": {"300 K": [-718, -520, -320, -105], "600 K": [-747, -549, -350, -145], "900 K": [-777, -579, -380, -180]}}, "conductivity_over_relaxation_time_1e18_per_ohm_m_s": {"300 K": [0.0017, 0.017, 0.16, 1.3], "600 K": [0.00099, 0.0099, 0.098, 0.83], "900 K": [0.00073, 0.0073, 0.072, 0.64]}, "conductivity_over_relaxation_time_by_axis_1e18_per_ohm_m_s": {"best conducting": {"300 K": [0.0026, 0.026, 0.26, 2.2], "600 K": [0.0016, 0.016, 0.16, 1.3], "900 K": [0.0011, 0.011, 0.11, 1.0]}, "second": {"300 K": [0.0013, 0.013, 0.13, 1.0], "600 K": [0.00078, 0.0078, 0.077, 0.65], "900 K": [0.0006, 0.006, 0.059, 0.53]}, "third": {"300 K": [0.0011, 0.011, 0.1, 0.83], "600 K": [0.00061, 0.0061, 0.06, 0.5], "900 K": [0.00044, 0.0044, 0.044, 0.38]}}, "fermi_level_above_the_conduction_band_bottom_eV": {"300 K": [-0.18, -0.12, -0.06, 0.01], "600 K": [-0.39, -0.27, -0.15, -0.02], "900 K": [-0.62, -0.44, -0.26, -0.07]}, "conductivity_mass_in_electron_masses": {"300 K": [17, 17, 17, 21], "600 K": [28, 28, 29, 34], "900 K": [39, 39, 39, 44]}, "seebeck_mass_in_electron_masses": {"300 K": [5.9, 5.9, 5.7, 4.1], "600 K": [3.7, 3.7, 3.6, 3.0], "900 K": [3.1, 3.1, 3.1, 2.8]}, "highest_power_factor_over_relaxation_time_1e10_W_per_m_K2_s": {"300 K": 2.5, "600 K": 2.0, "900 K": 2.2}, "doping_at_that_power_factor_per_cm3": {"300 K": 4e+20, "600 K": 6e+20, "900 K": 9e+20}, "seebeck_coefficient_at_that_power_factor_microvolt_per_K": {"300 K": -201, "600 K": -201, "900 K": -195}, "gap_of_these_bands_eV": 4.07}, "ground_state": {"method": "r²SCAN+rVV10", "program": "dft", "energy_above_hull_meV_per_atom": 214, "magnetic_order": "none"}, "notes_on_the_results": {"notes": ["The electrons are so heavy that they may hop rather than move in bands, which the calculation assumes.", "The bands are r²SCAN's, corrected by a fit to HSE06's own levels at 46 k-points. Near the edges the fit misses a point that is left out of it by about 10 meV, on average.", "The bands have a gap of 4.07 eV, against a gap of 2.70 eV in r²SCAN with spin–orbit coupling.", "Within 0.3 eV of their bottom, the conduction bands have minima at the zone-boundary point k = (0.5, 0, 0.5) (one valley), at the zone-boundary point k = (0, 0, 0.5) (one valley, 0.12 eV higher) and at the zone-boundary point k = (0.5, 0.5, 0.5) (one valley, 0.25 eV higher). Here k is in the reciprocal axes of the conventional cell. Valleys with a barrier of under 15 meV between them count as one. Where two bands cross, the interpolation can make the crossing look like a valley.", "The sums count the calculated bands' states within 1.2 eV of the band edges, with BoltzTraP2's limit on the Fermi function's argument (fd._FD_XMAX) set to 60. For the second set, our script finds the mean squared velocity at each energy in bins of 0.005 meV, on up to eight randomly shifted k-meshes.", "BoltzTraP2 interpolated the bands from 322 k-points that symmetry leaves distinct, and misses further points near the edges by about 1 meV. The crystal's lattice planes lie up to 8.9 Å apart, so each k-point near a band edge was put on a line of 16 across the zone, at right angles to those planes. As a check, the sums were repeated with lines of half as many, and with a Fourier series that is smoother from one line to the next, each time with other random shifts. That changes the given tables of Seebeck coefficients and conductivities by 1% or less, with a coefficient's size taken as at least 86 μV/K and at most 500.", "The remaining notes are on the crystal's structure and ground state.", "Its volume ends 9% smaller than in the measured structure from which it began. The calculation leaves out thermal and zero-point expansion.", "An atom of Fe has a shortest bond of 1.91 Å, against 2.11 in the starting structure. So it may have ended in a lower spin state than the real crystal's, and then the structure, moments and gap aren't the real one's."]}, "run_times": {"this_property": ["r²SCAN single point, 2 runs (53 atoms): 8 s (18 k-points) and 22 s (80 k-points) on 16 vCPUs (AMD EPYC).", "r²SCAN single point with band energies, 2 runs (53 atoms, 18 k-points): 21 s (bands at 29 k-points) and 28 s (bands at 94 k-points) on 16 vCPUs (AMD EPYC).", "r²SCAN+SOC single point with band energies, 4 runs (53 atoms, 18 k-points): from 27 s (bands at 7 k-points) to 2.0 min (bands at 40 k-points) on 16 vCPUs (Intel Xeon), summing to 4.4 min.", "Gaussian-process model of a hybrid's correction to the bands, 4 runs: 1 s each on 4 vCPUs (Intel Xeon), summing to 4 s.", "HSE06+SOC single point with band energies, 5 runs (53 atoms, 12 k-points, light settings): from 3.3 min (bands at 6 k-points) to 7.4 min (bands at 9 k-points) on 32 vCPUs (Intel Xeon), summing to 25 min.", "r²SCAN+SOC single point with band energies, 4 runs (53 atoms, 18 k-points): from 2.5 min (bands at 71 k-points) to 3.5 min (bands at 72 k-points) on 16 vCPUs (Intel Xeon), summing to 12 min.", "BoltzTraP2, band interpolation and Boltzmann transport, 3 runs (53 atoms, 11 bands): from 19 s (162 irreducible k-points) to 23 s (322 irreducible k-points) on 4 vCPUs (AMD EPYC), summing to 65 s.", "BoltzTraP2, band interpolation and search for valleys (53 atoms, 11 bands, 42 irreducible k-points): 2 s on 4 vCPUs (AMD EPYC).", "Together these used 18 vCPU-hours."]}}